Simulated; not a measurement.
{"formula": "MnCr2Se4", "space_group": "Fd-3m", "property": "band gap", "method": {"name": "HSE06, without phonons or spin–orbit coupling", "program": "dft", "known_error": "In our tests on 44 magnetic insulators of 3d metals, HSE06 missed the measured gap, mostly an edge of absorption, by 0.7 eV on average, and was usually too wide."}, "notes": ["The least direct gap is taken within one spin.", "HSE06's band edges were sought on its k-mesh, at points where the ground state's bands lie at or near their edges, and where its own levels pointed to a narrower gap. So a place that symmetry doesn't fix is usually taken from those bands, and is only rough.", "HSE06 can open a false gap in a magnetic chalcogenide, pnictide or intermetallic compound of V, Cr, Fe, Co or Ni that is really a metal, or make a real gap far too wide: in one of our tests three times the measured one.", "Coordinates of k are in the reciprocal axes of the conventional cell.", "The remaining notes are on the crystal's structure and ground state.", "r²SCAN can choose the wrong magnetic order, or give one to a crystal that really has none."], "caution": "The crystal's structure or ground state is in some doubt; see the notes after the results.", "structure": {"origin_choice": 2, "cell": {"a": 10.66}, "sites": [["Mn", "8a", 0.125, 0.125, 0.125], ["Cr", "16d", 0.5, 0.5, 0.5], ["Se", "32e", 0.2608, 0.2608, 0.2608]], "relaxed_in": "r²SCAN", "starting_structure": "a calculated one from the Alexandria database"}, "values": {"band_gap_eV": 1.07, "gap_type": "indirect", "valence_top_at": "Γ", "conduction_bottom_at": "near k = (0.9, 0, 0)", "least_direct_gap_eV": 1.74, "least_direct_gap_at": "near k = (0.67, 0, 0)"}, "ground_state": {"method": "r²SCAN", "program": "dft", "energy_above_hull_meV_per_atom": 0, "band_gap_eV": 0.6, "magnetic_order": "ferromagnetic"}, "notes_on_the_results": {"notes": ["Both edges belong to the majority spin.", "The remaining notes are on the crystal's structure and ground state.", "The gap depends on the magnetic order: on the k-points of the final runs in r²SCAN, an order with opposed spins at +12.5 meV per Mn or Cr atom has a gap about 0.5 eV wider than the given order's."]}, "run_times": {"this_property": ["HSE06 single point with band energies, 2 runs (14 atoms, 3×3×3 k-mesh, bands at 5 k-points, spin-polarised): 36 to 45 s each on 16 vCPUs (AMD EPYC).", "PBEsol+U single point, 6 runs (14 atoms, 2×2×2 k-mesh, spin-polarised): 7 to 15 s each on 4 vCPUs (AMD EPYC), summing to 66 s.", "PBEsol+U search for the lowest filling of the orbitals (14 atoms, 2×2×2 k-mesh, spin-polarised, light settings): 69 s on 4 vCPUs (AMD EPYC).", "Together these used 31 vCPU-minutes."]}}